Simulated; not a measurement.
{"formula": "NbTe4", "space_group": "P4/mcc", "property": "Seebeck coefficient against doping and temperature", "of": {"carriers": "electrons"}, "method": {"name": "Boltzmann equation at a constant relaxation time, on r²SCAN's bands with spin–orbit coupling and without rVV10", "program": "The DFT code and BoltzTraP2 26.3.1", "known_error": "In our tests on six undoped semimetals at 300 K, it had the wrong sign in four, and missed the measured coefficients by 9 to 177 μV/K. In later tests with the DFT code on ScAs and WSi₂, whose bands overlap by over 1 eV, it had the right signs, and missed their small coefficients by up to 7 μV/K. Our only test on a doped crystal whose bands overlap by over 0.1 eV in r²SCAN was Cu₃SbSe₄, which is really a semiconductor, and there it missed measured coefficients by up to 340 μV/K."}, "notes": ["Each mass is that of one parabolic band with as many electrons and the same conductivity or Seebeck coefficient. Those are of the electrons alone, and count the undoped crystal's own among them.", "The values without an axis are for grains of all orientations side by side.", "While one sign of carrier conducts, the coefficient depends on how the relaxation time changes with energy, and not on its length. The second set of values has scattering in proportion to the density of states, which in doped crystals missed measurements by more, nearly always falling short, and sometimes had the wrong sign. Among undoped semimetals it had the measured sign in CoSi, NbP, NbAs, TaAs and ScAs, but on r²SCAN's bands not in Fe₂VAl.", "Doping only moves the Fermi level in the static crystal's bands, which is crude at 10²¹ per cm³. Phonon drag and polarons are left out, and whether the crystal can be so doped or so heated isn't calculated.", "The remaining notes are on the crystal's structure and ground state.", "A real form can lie above another if it is made at high pressure or temperature. DFT can also misrank two forms, as r²SCAN puts rutile above anatase, and hcp Co above bcc."], "caution": "Some of these results are doubtful; see the notes after them.", "structure": {"cell": {"a": 6.54, "c": 6.884}, "sites": [["Nb", "2a", 0, 0, 0.25], ["Te", "8m", 0.1424, 0.3258, 0]], "relaxed_in": "r²SCAN+rVV10", "starting_structure": "a calculated one from the Materials Project"}, "values": {"net_doping_per_cm3": [1e+18, 1e+19, 1e+20, 1e+21], "seebeck_coefficient_microvolt_per_K": {"300 K": [-9, -9, -9, -6], "600 K": [-16, -16, -16, -8], "900 K": [-20, -20, -19, -11]}, "seebeck_coefficient_with_scattering_by_density_of_states_microvolt_per_K": {"300 K": [-3, -3, -2, -1], "600 K": [-6, -6, -5, 2], "900 K": [-5, -5, -4, 4]}, "seebeck_coefficient_by_axis_microvolt_per_K": {"a": {"300 K": [-21, -21, -21, -17], "600 K": [-40, -40, -39, -30], "900 K": [-49, -49, -48, -38]}, "c": {"300 K": [0, 0, 1, 5], "600 K": [1, 1, 2, 13], "900 K": [3, 3, 4, 16]}}, "conductivity_over_relaxation_time_1e18_per_ohm_m_s": {"300 K": [100, 100, 100, 110], "600 K": [100, 100, 100, 110], "900 K": [100, 100, 100, 110]}, "conductivity_over_relaxation_time_by_axis_1e18_per_ohm_m_s": {"a": {"300 K": [66, 66, 68, 84], "600 K": [66, 66, 67, 83], "900 K": [65, 66, 67, 80]}, "c": {"300 K": [180, 180, 180, 170], "600 K": [180, 180, 180, 170], "900 K": [170, 170, 170, 160]}}, "undoped_seebeck_coefficient_microvolt_per_K": {"300 K": -9, "600 K": -16, "900 K": -20}, "undoped_seebeck_coefficient_with_scattering_by_density_of_states_microvolt_per_K": {"300 K": -3, "600 K": -6, "900 K": -5}, "undoped_seebeck_coefficient_by_axis_microvolt_per_K": {"a": {"300 K": -21, "600 K": -40, "900 K": -49}, "c": {"300 K": 0, "600 K": 1, "900 K": 3}}, "undoped_conductivity_over_relaxation_time_1e18_per_ohm_m_s": {"300 K": 100, "600 K": 100, "900 K": 100}, "undoped_conductivity_over_relaxation_time_by_axis_1e18_per_ohm_m_s": {"a": {"300 K": 66, "600 K": 66, "900 K": 65}, "c": {"300 K": 180, "600 K": 180, "900 K": 170}}, "undoped_carriers_of_each_sign_per_cm3": {"300 K": 1e+21, "600 K": 1.1e+21, "900 K": 1.1e+21}, "fermi_level_above_the_conduction_band_bottom_eV": {"300 K": [0.31, 0.31, 0.32, 0.4], "600 K": [0.3, 0.3, 0.31, 0.4], "900 K": [0.3, 0.3, 0.31, 0.39]}, "conductivity_mass_in_electron_masses": {"300 K": [0.56, 0.56, 0.57, 0.64], "600 K": [0.58, 0.58, 0.59, 0.67], "900 K": [0.63, 0.63, 0.63, 0.72]}, "seebeck_mass_in_electron_masses": {"300 K": [0.93, 0.93, 0.94, 0.94], "600 K": [0.96, 0.96, 0.96, 0.89], "900 K": [0.94, 0.94, 0.94, 0.86]}, "highest_power_factor_over_relaxation_time_1e10_W_per_m_K2_s": {"300 K": 0.83, "600 K": 2.7, "900 K": 3.9}, "doping_at_that_power_factor_per_cm3": {"300 K": 1e+17, "600 K": 1e+17, "900 K": 1e+17}, "seebeck_coefficient_at_that_power_factor_microvolt_per_K": {"300 K": -9, "600 K": -16, "900 K": -20}, "overlap_of_these_bands_eV": 0.71}, "ground_state": {"method": "r²SCAN+rVV10", "program": "dft", "energy_above_hull_meV_per_atom": 18, "magnetic_order": "none"}, "notes_on_the_results": {"notes": ["The undoped crystal's own electrons and holes change the coefficient by 10 μV/K or more up to 10²¹ per cm³ at 300 K, up to 10²¹ at 600 K and up to 10²¹ at 900 K, and the second set's often at heavier doping and lower temperature too. Those values hang on the overlap, and on giving electrons and holes the same relaxation time. r²SCAN can close a real gap. HSE06 gives these bands no gap.", "The bands have an overlap of 0.71 eV, against an overlap of 0.78 eV without spin–orbit coupling. A narrow gap or an overlap can change much with the method, and these results with it.", "Within 0.3 eV of their bottom, the conduction bands have minima at a point near k = (0.5, 0.2, 0) (4 valleys) and at A (one valley, 0.12 eV higher). Here k is in the reciprocal axes of the conventional cell. Valleys with a barrier of under 15 meV between them count as one.", "BoltzTraP2 interpolated the bands from 621 k-points that symmetry leaves distinct, and misses further points in and around the overlap by about 4 meV.", "If the real crystal has a gap, even HSE06 may leave it too narrow or closed, since the structure was relaxed without one, which can move the bonds that set it.", "The undoped values hang on the overlap, and the coefficient above all on the assumption that electrons and holes have the same relaxation time.", "The highest power factor is sought among the dopings of 10¹⁷ to 10²¹ per cm³ that give the coefficient the carriers' own sign, and leave the Fermi level within 0.5 eV of the overlap. At 300, 600 and 900 K it is still rising at one of those limits. At 300, 600 and 900 K its coefficient is under 100 μV/K in size, so the carriers' own conduction of heat would leave a poor thermoelectric.", "The remaining notes are on the crystal's structure and ground state.", "The crystal lies 18 meV per atom above another structure of this formula, one from the Materials Project in space group P4/ncc."]}, "run_times": {"this_property": ["r²SCAN single point, 2 runs (10 atoms): 5 s (36 k-points) and 16 s (320 k-points) on 4 vCPUs (AMD EPYC).", "r²SCAN single point with band energies (10 atoms, 150 k-points, bands at 98 k-points): 11 s on 16 vCPUs (AMD EPYC).", "r²SCAN+SOC single point with band energies, 6 runs (10 atoms, 192 k-points): from 20 s (bands at 24 k-points) to 59 s (bands at 119 k-points) on 16 vCPUs (AMD EPYC), summing to 4.5 min.", "BoltzTraP2, band interpolation and Boltzmann transport (10 atoms, 12 bands, 621 irreducible k-points): 12 s on 4 vCPUs (AMD EPYC).", "BoltzTraP2, band interpolation and search for valleys (10 atoms, 12 bands, 621 irreducible k-points): 9 s on 4 vCPUs (AMD EPYC).", "Together these used 77 vCPU-minutes."]}}